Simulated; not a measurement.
{"formula": "NiRh6Ir5", "space_group": "Cmmm", "property": "Mössbauer parameters", "of": {"nucleus": "193Ir"}, "method": {"name": "r²SCAN", "program": "dft", "known_error": "These runs use's own PAW data, which differ from the ground state's."}, "notes": ["Spin–orbit coupling is left out, which can move the gradients at and beside Ir. In our tests it moved some heavy elements' by next to nothing, and Bi's in Bi₂Se₃ by over half.", "Where the asymmetry is near 1, the signs and Vzz's axis say little."], "caution": "Some of these results are doubtful; see the notes after them.", "structure": {"cell": {"a": 3.795, "b": 11.385, "c": 7.603}, "sites": [["Ni", "2a", 0, 0, 0], ["Rh", "4l", 0, 0.5, 0.2502], ["Rh", "8n", 0, 0.1653, 0.248], ["Ir", "2d", 0, 0, 0.5], ["Ir", "4i", 0, 0.3326, 0], ["Ir", "4j", 0, 0.3317, 0.5]], "relaxed_in": "r²SCAN", "starting_structure": "a calculated one from the Alexandria database"}, "values": {"sites": {"Ir1": {"isomer_shift_mm_per_s": 0.6, "quadrupole_splitting_mm_per_s": 0.26, "Vzz_1e21_V_per_m2": 1.66, "asymmetry": 0.24, "Vzz_axis": "along a"}, "Ir2": {"isomer_shift_mm_per_s": 0.6, "quadrupole_splitting_mm_per_s": -0.42, "Vzz_1e21_V_per_m2": -2.41, "asymmetry": 0.95, "Vzz_axis": "along c"}, "Ir3": {"isomer_shift_mm_per_s": 0.53, "quadrupole_splitting_mm_per_s": 0.45, "Vzz_1e21_V_per_m2": 2.87, "asymmetry": 0.32, "Vzz_axis": "along c"}}, "mean_isomer_shift_mm_per_s": 0.57}, "ground_state": {"method": "r²SCAN", "program": "dft", "energy_above_hull_meV_per_atom": 23, "magnetic_order": "none", "kind_of_order_is_decided_in_this_method": false}, "notes_on_the_results": {"notes": ["The parameters are for atoms at rest. Velocities are for the γ ray of 73 keV. The splitting has the sign of eQVzz, for the ground level's tabulated quadrupole moment Q of +751 mb (Stone, IAEA, INDC(NDS)-0833, 2021). A site's number counts its element's sites in the structure's order.", "At Ir1, a coarser mesh of k-points changes the quadrupole splitting by 0.06 mm/s.", "At Ir2, a coarser mesh of k-points changes the quadrupole splitting by 0.02 mm/s.", "At Ir3, a coarser mesh of k-points changes the quadrupole splitting by 0.03 mm/s.", "By Löwdin's projections in the DFT code, Ir1's d orbitals hold 7.82 electrons, and dxy + dx²−y² − (dxz + dyz)/2 − dz² is +0.03, with z along the axis of Vzz; Ir2's d orbitals hold 7.85 electrons, and dxy + dx²−y² − (dxz + dyz)/2 − dz² is −0.02, with z along the axis of Vzz; Ir3's d orbitals hold 7.84 electrons, and dxy + dx²−y² − (dxz + dyz)/2 − dz² is −0.03, with z along the axis of Vzz. These counts move charge from anions to cations, so they compare only between sites with like neighbours, and to about 0.03 electron. A positive imbalance makes Vzz more positive, but uneven p orbitals, which aren't counted, often outweigh it.", "The isomer shift is against Ir metal, from the density at the nucleus by a straight line that is fitted to the measured shifts of 7 sites. So few sites make the known error itself unsure, and five of them are complex ions, which we calculated in salts of our own choice.", "The remaining notes are on the crystal's structure and ground state.", "The magnetic order is undecided, since the lowest states are too close to rank with confidence."]}, "run_times": {"this_property": ["r²SCAN single point with electric field gradients (12 atoms, 1,152 k-points): 1.8 min on 4 vCPUs (Intel Xeon).", "r²SCAN single point with electric field gradients on a coarser k-mesh as a check (12 atoms, 540 k-points): 67 s on 4 vCPUs (Intel Xeon).", "r²SCAN single point (12 atoms, 540 k-points): 92 s on 4 vCPUs (Intel Xeon).", "Together these used 18 vCPU-minutes."]}}